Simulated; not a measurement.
{"formula": "BaCd2As2", "space_group": "P-3m1", "property": "point defect", "of": {"defect": "K on Ba's site"}, "method": {"name": "HSE06 supercell at one k-point, with the atoms held where r²SCAN+rVV10 left them after a search in PBEsol, and corrected for its size", "program": "VASP 6.6.1, with our DFT code for the band gap and the permittivities, and pydefect 0.10.1 for the correction"}, "notes": ["Charges from +1 to −1 were calculated, in a supercell of 50 atoms whose images lie 11.0 Å apart. There, at one mean-value k-point, away from Γ, VASP relaxed nine defect structures with PBEsol, and then, with r²SCAN+rVV10, the best at each charge that the defect held. A relaxation stops, often at its first step in the second functional, once it is predicted to gain under 4 meV more in the first or 8 meV in the second, and that gain is counted. One that runs out of steps may have up to 50 meV left. The size correction (after Kumagai and Oba) uses a static permittivity of 19 to 23 by axis.", "Only the nearest neighbours are listed, so longer bonds may be left out.", "A shallow level's depth isn't the hybrid's own, since the model takes its mass and permittivity from the study in r²SCAN."], "caution": "Some of these results are doubtful; see the notes after them.", "structure": {"cell": {"a": 4.521, "c": 7.688}, "sites": [["Ba", "1a", 0, 0, 0], ["Cd", "2d", "1/3", "2/3", 0.3708], ["As", "2d", "1/3", "2/3", 0.7367]], "relaxed_in": "r²SCAN+rVV10", "starting_structure": "a calculated one from the Materials Project"}, "values": {"host_band_gap_eV": 0.98, "stable_charges": [0, -1], "transition_levels": [{"charges": "0/-1", "above_valence_band_eV": 0.01, "below_conduction_band_eV": 0.97, "kind": "shallow acceptor"}]}, "ground_state": {"method": "r²SCAN+rVV10", "program": "our DFT code", "energy_above_hull_meV_per_atom": 0, "magnetic_order": "none"}, "notes_on_the_results": {"notes": ["VASP then ran HSE06 on two of the defect's structures and on the perfect cell, with the atoms held. Those are the states that were stable in r²SCAN or might become so, and the hybrid hasn't tested any other charge. The valence-band top is the perfect cell's highest level, moved by r²SCAN's step from its k-point to the true top, and the gap of 1.0 eV is HSE06's by our DFT code.", "As the Fermi level rises through the gap, the defect's charge goes from 0 to −1. (0/−1) is shallow: no deeper state of its hole was found, and a hydrogen-like model with a calculated band mass of 0.39 free-electron masses binds it by roughly 0.013 eV. No positive state was found to be stable in the gap.", "Counting from the valence-band top, the study from r²SCAN+rVV10's energies, in the same gap, has (0/−1) shallow, about 0.013 eV from the valence-band top by a hydrogen-like model.", "At a charge of −1, it has 6 As at 3.33 Å and 6 Cd at 3.86 Å, where Ba had 6 As at 3.30 Å and 6 Cd at 3.86 Å.", "In HSE06 some of the charge is in a band at a charge of 0, so that state is left out.", "These further numbers aren't settled. A state at a charge of 0 isn't counted, since some of the charge is in a band. If it is counted, then by HSE06's own states, at 0 and −1, (0/−1) lies 0.10 eV inside the valence band. The energy of so spread a hole depends on the cell. At its one k-point, the perfect crystal's highest filled level lies 0.31 eV below the valence-band top, and the hole gains up to 0.10 eV by exchange with itself.", "The remaining notes are on the crystal's structure and ground state.", "Learned potentials relaxed some other structures of this formula and put them higher, and DFT didn't calculate them, so one may still be lower.", "At its size, the gap in r²SCAN+rVV10 is typically 20 to 40% too narrow, by our tests, and can be under half the real one."], "on_the_method": {"known_error": "Only two deep acceptors' levels were checked, which were 0.06 and 0.13 eV deeper than measured."}}, "run_times": {"this_property": ["Our DFT code, r²SCAN single point, 2 runs (5 atoms): 4 s (75 k-points) and 6 s (320 k-points) on 4 vCPUs (AMD EPYC).", "Our DFT code, r²SCAN single point with band energies, 5 runs (5 atoms, 196 k-points): from 5 s (bands at 6 k-points) to 11 s (bands at 118 k-points) on 4 vCPUs (AMD EPYC), summing to 35 s.", "Our DFT code, HSE06 single point with band energies (5 atoms, 144 k-points, bands at 1 k-point): 22 s on 16 vCPUs (AMD EPYC).", "Our DFT code, r²SCAN single point with band energies (5 atoms, 196 k-points, bands at 4 k-points): 13 s on 4 vCPUs (Intel Xeon).", "Our DFT code, r²SCAN DFPT Γ-point phonons, permittivity and Born charges with their ground state (5 atoms, 320 k-points, 845-point k-mesh for the density and further k-points of its own for the field's response): 42 s on 16 vCPUs (AMD EPYC).", "pydefect, finite-size charge corrections, 9 runs: 2 to 3 s each on 4 vCPUs, summing to 23 s.", "Its runs, timed or not, include those on the perfect crystal, and the semilocal search for the defect's structures."]}}